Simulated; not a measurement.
{"material": "amorphous Si₀.₇B₀.₃O₁.₈₅ on monolayer WSe₂", "family": "amorphous insulators on monolayer channels", "design": {"channel": "WSe2", "host": "Si", "guest": "B", "share": 0.3, "nitrogen": 0}, "what": "one periodic stack of amorphous Si₀.₇B₀.₃O₁.₈₅ and monolayer WSe₂, with two interfaces", "formula": "W12B14H8O91Se24Si33", "method": "A stack is periodic, with one perfect trigonal prismatic sheet of 12 formula units between the two faces of a film of the insulator. The film was melted and quenched alone by the learned potential PET-MAD, with every mass set to 25 u, and four hydrogens on each face, which extra anions balance (two H₂O in an oxide). Restraints kept it within 21 Å, the anions apart, and each hydrogen on an anion near its face. That potential, with D3's dispersion, laid the sheet on the film and set the stack's height. Then r²SCAN+rVV10 relaxed its atoms for up to about eight steps at Γ, and r²SCAN at one other k-point lined up the sheet and the film's middle by the potentials at their atoms. The insulator's edges are medians over 6 cells of the glass alone, which PET-MAD quenched and r²SCAN relaxed. They are from PBE0 with 1/ε∞ of exact exchange, in one snapshot of PET-MAD's zero-point and 300 K vibrations. The sheet is cut from the 2H crystal, as r²SCAN+rVV10 relaxes that. Its edges are the free sheet's in HSE06, each moved as spin–orbit coupling moves r²SCAN's. The code is our DFT code, but for the crystal, the spin–orbit shifts and the glass's ε∞, which are VASP's.", "check_against_measurements": {"summary": "This method failed its check, against 20 barriers for holes by photoemission on MoS₂ and WS₂ of one or more layers. A change of insulator was 1.31 eV off (root mean square), where 0.5 was allowed and predicting no change gives 1.28. The values were 1.0 eV off, and the worst, one each of TiO₂ and ZnO, 2.5 eV. Three changes of channel on silica were 0.95 eV off, against 0.57. Six conduction edges by internal photoemission were from 0.4 eV too low to 1.4 eV too high. These figures are from before hydrogen was tethered to the anions in the melt. The channel's gap, which the barrier for electrons subtracts, is unchecked, as are the density, the permittivity and the bonds.", "properties": {}}, "caveats": ["The barriers rest on the dipoles of the film's faces, which the potential and the assumed amount of hydrogen set, and the standard errors leave that out. The potential feels no long-range field, and nothing keeps a film unpolarised. So a stack's barriers are for the film's middle, between faces whose own can differ by 2 eV. An insulator that is grown on a sheet may meet it quite differently, and its screening of the sheet's gap isn't included.", "A stack has a gap if r²SCAN gives it over 0.3 eV at its one k-point. The others are averaged in, and the mean is unsound if they are the majority.", "By our own rule, a cell is partly crystallised if its cations' strongest Bragg peak is over half a perfect crystal's. Glassy ones have 0.15 to 0.4 of it, and some lie between.", "The hybrid's gaps of these glasses can miss those of real films by about 2 eV either way. Silica's is 9.9 eV against a measured 8.9 (Afanas'ev and Stesmans, 2000).", "The quick quench leaves defects in some films, such as molecules of water, or silicon with under four anions."], "against_photoemission": "This very pair wasn't compared. In the check's SiO₂ on multilayer WSe₂, the insulator's conduction edge over the channel's valence edge is 0.41 eV below one group's measured value. This design may miss by another amount.", "this_stack": {"electron_barrier_ev": 2.51, "hole_barrier_ev": 6.002, "r2scan_gap_at_one_k_point_ev": 2.309}, "mean_of_all_stacks": {"electron_barrier_ev": 2.28, "hole_barrier_ev": 6.232, "percent_with_a_gap": 81.25}, "partly_crystallised": false, "strongest_bragg_peak_of_the_cations": 0.245, "closest_pair_across_without_hydrogen": {"atoms": "Se–O", "angstrom": 3.03}, "hydrogens_on_no_anion": 0, "oxygens_with_two_or_more_hydrogens": 1, "silicons_with_under_four_anions": 0, "quench_ps": 13.8, "structure_from_learned_potential": {"lattice_angstrom": [[11.424, 0.0, 0.0], [-5.712, 9.894, 0.0], [0.0, 0.0, 27.889]], "sites_fractional": [["W", 0.1644, 0.6755, 0.0603], ["Se", 0.8317, 0.3428, 0.0], ["Se", 0.8312, 0.3421, 0.1194], ["W", 0.3312, 0.0083, 0.0604], ["Se", 0.9983, 0.6762, 0.0007], ["Se", 0.9975, 0.6748, 0.12], ["W", 0.164, 0.1751, 0.0597], ["Se", 0.8324, 0.8423, 0.0007], ["Se", 0.8312, 0.8428, 0.1201], ["W", 0.3305, 0.5093, 0.0596], ["Se", 0.9981, 0.1754, 0.0001], ["Se", 0.9985, 0.1763, 0.1195], ["W", 0.4983, 0.8436, 0.0602], ["Se", 0.1645, 0.5096, 0.0001], ["Se", 0.1647, 0.5086, 0.1196], ["W", 0.4982, 0.3423, 0.0596], ["Se", 0.164, 0.0069, 0.0013], ["Se", 0.1653, 0.0103, 0.1201], ["W", 0.6661, 0.6759, 0.0603], ["Se", 0.3312, 0.3424, 0.0001], ["Se", 0.3308, 0.3431, 0.1183], ["W", 0.8316, 0.0092, 0.0601], ["Se", 0.4999, 0.6773, 0.0014], ["Se", 0.4976, 0.6756, 0.1192], ["W", 0.6651, 0.1756, 0.0595], ["Se", 0.3311, 0.8423, 0.0007], ["Se", 0.331, 0.8419, 0.12], ["W", 0.8312, 0.509, 0.06], ["Se", 0.4972, 0.1748, 0.0002], ["Se", 0.4989, 0.1761, 0.119], ["W", 0.9978, 0.8419, 0.0607], ["Se", 0.665, 0.5092, 0.0003], ["Se", 0.6636, 0.5079, 0.1196], ["W", 0.998, 0.3423, 0.0598], ["Se", 0.665, 0.0087, 0.0002], ["Se", 0.6652, 0.0099, 0.1196], ["Si", 0.1254, 0.4229, 0.789], ["O", 0.3058, 0.6251, 0.5771], ["O", 0.4415, 0.5091, 0.2182], ["O", 0.2838, 0.2513, 0.6903], ["O", 0.609, 0.3526, 0.5382], ["O", 0.011, 0.3597, 0.6104], ["O", 0.0521, 0.2699, 0.5308], ["O", 0.1509, 0.0658, 0.5044], ["O", 0.8365, 0.4243, 0.3806], ["B", 0.2019, 0.6443, 0.3713], ["O", 0.4287, 0.1898, 0.3541], ["O", 0.8393, 0.1074, 0.5851], ["O", 0.1715, 0.4783, 0.8426], ["O", 0.9944, 0.7116, 0.6424], ["B", 0.8041, 0.7921, 0.518], ["O", 0.1279, 0.5427, 0.7566], ["O", 0.188, 0.1578, 0.5983], ["Si", 0.0603, 0.4383, 0.4343], ["O", 0.7553, 0.6527, 0.7677], ["Si", 0.5922, 0.4198, 0.433], ["Si", 0.1915, 0.3572, 0.4995], ["O", 0.6707, 0.3288, 0.308], ["Si", 0.7349, 0.3508, 0.5675], ["Si", 0.6677, 0.8948, 0.3786], ["B", 0.1347, 0.3431, 0.2683], ["O", 0.016, 0.0707, 0.4397], ["Si", 0.4992, 0.2428, 0.577], ["Si", 0.1723, 0.2527, 0.7264], ["O", 0.2191, 0.7611, 0.5999], ["O", 0.8303, 0.229, 0.3286], ["O", 0.1738, 0.4783, 0.2687], ["O", 0.5424, 0.9557, 0.708], ["B", 0.8619, 0.2609, 0.7687], ["O", 0.4667, 0.8734, 0.4713], ["O", 0.2193, 0.2722, 0.4615], ["Si", 0.0433, 0.9625, 0.7735], ["O", 0.4011, 0.2605, 0.2109], ["O", 0.9423, 0.4766, 0.2942], ["Si", 0.379, 0.138, 0.4096], ["O", 0.6323, 0.7491, 0.4017], ["O", 0.8833, 0.8911, 0.7737], ["O", 0.3339, 0.0219, 0.7373], ["O", 0.6671, 0.3259, 0.8884], ["O", 0.117, 0.9107, 0.5784], ["O", 0.4468, 0.3174, 0.6153], ["B", 0.1541, 0.125, 0.456], ["O", 0.6153, 0.9348, 0.5379], ["O", 0.8234, 0.4899, 0.6884], ["Si", 0.4165, 0.8801, 0.4171], ["Si", 0.3116, 0.614, 0.8567], ["O", 0.2264, 0.3035, 0.2585], ["O", 0.7895, 0.7519, 0.4715], ["Si", 0.297, 0.2717, 0.6328], ["O", 0.3225, 0.4277, 0.5358], ["B", 0.2802, 0.8379, 0.8602], ["O", 0.3851, 0.5686, 0.8958], ["Si", 0.2242, 0.0334, 0.8616], ["Si", 0.3909, 0.0282, 0.7907], ["O", 0.9791, 0.1492, 0.3521], ["Si", 0.939, 0.128, 0.4096], ["Si", 0.3856, 0.3659, 0.2466], ["O", 0.6541, 0.7879, 0.7864], ["O", 0.3966, 0.0078, 0.4166], ["O", 0.5133, 0.5299, 0.7691], ["O", 0.735, 0.6352, 0.6443], ["O", 0.0987, 0.115, 0.7551], ["Si", 0.7496, 0.9544, 0.5662], ["O", 0.7613, 0.695, 0.5537], ["O", 0.6314, 0.4159, 0.7542], ["O", 0.1762, 0.4767, 0.4744], ["O", 0.2266, 0.3779, 0.7637], ["O", 0.5992, 0.444, 0.3753], ["Si", 0.6815, 0.6937, 0.602], ["O", 0.5515, 0.0915, 0.7859], ["B", 0.9361, 0.2072, 0.3193], ["O", 0.3664, 0.1121, 0.5572], ["O", 0.7429, 0.4603, 0.4515], ["O", 0.6407, 0.2255, 0.7047], ["B", 0.8461, 0.4603, 0.4279], ["O", 0.3251, 0.8775, 0.8142], ["Si", 0.1021, 0.5677, 0.2819], ["Si", 0.5059, 0.6682, 0.7703], ["O", 0.1308, 0.5096, 0.3835], ["O", 0.1216, 0.6565, 0.2337], ["O", 0.5536, 0.5264, 0.4556], ["Si", 0.1361, 0.829, 0.6216], ["O", 0.979, 0.2877, 0.7907], ["Si", 0.4333, 0.8034, 0.6938], ["O", 0.2364, 0.9097, 0.8872], ["O", 0.0028, 0.2492, 0.2763], ["O", 0.5292, 0.8999, 0.3779], ["O", 0.7774, 0.0176, 0.4118], ["B", 0.6337, 0.5331, 0.764], ["Si", 0.5429, 0.334, 0.3328], ["O", 0.8257, 0.4919, 0.5951], ["Si", 0.6331, 0.6889, 0.4537], ["O", 0.4763, 0.6991, 0.7162], ["B", 0.5473, 0.8496, 0.5001], ["O", 0.5603, 0.737, 0.4935], ["O", 0.7786, 0.1345, 0.7506], ["O", 0.4219, 0.7902, 0.6365], ["O", 0.5195, 0.5922, 0.5968], ["O", 0.9627, 0.4953, 0.4521], ["O", 0.0747, 0.2765, 0.6889], ["B", 0.2163, 0.9451, 0.7126], ["B", 0.7646, 0.7761, 0.7763], ["O", 0.2235, 0.9333, 0.6644], ["O", 0.2806, 0.7277, 0.8789], ["O", 0.2273, 0.094, 0.421], ["O", 0.2163, 0.1344, 0.9001], ["O", 0.2803, 0.7466, 0.716], ["O", 0.7071, 0.8458, 0.6105], ["O", 0.4855, 0.2634, 0.4438], ["O", 0.0944, 0.8891, 0.736], ["Si", 0.9345, 0.2589, 0.5648], ["Si", 0.203, 0.0617, 0.5556], ["Si", 0.8197, 0.365, 0.3273], ["O", 0.7157, 0.9019, 0.3234], ["Si", 0.7316, 0.3766, 0.7269], ["O", 0.621, 0.2264, 0.6021], ["B", 0.1913, 0.6101, 0.7162], ["B", 0.3154, 0.728, 0.6054], ["O", 0.841, 0.9226, 0.5297], ["O", 0.1889, 0.6745, 0.3245], ["O", 0.2699, 0.4099, 0.6262], ["O", 0.2783, 0.7409, 0.4039], ["Si", 0.8443, 0.5826, 0.6419], ["O", 0.8317, 0.3632, 0.7657], ["O", 0.3562, 0.1173, 0.8272], ["O", 0.3965, 0.6644, 0.8071], ["O", 0.8365, 0.3099, 0.5421], ["Si", 0.6261, 0.0978, 0.7352], ["O", 0.9685, 0.2765, 0.4278], ["Si", 0.1218, 0.3962, 0.6503], ["O", 0.4751, 0.3846, 0.2932], ["O", 0.0911, 0.9634, 0.8281], ["O", 0.1707, 0.5425, 0.673], ["Si", 0.3672, 0.5268, 0.5803], ["H", 0.4142, 0.5689, 0.232], ["H", 0.8008, 0.9054, 0.3189], ["H", 0.1287, 0.7427, 0.2392], ["H", 0.4621, 0.232, 0.2224], ["H", 0.7533, 0.3414, 0.8997], ["H", 0.291, 0.2256, 0.9002], ["H", 0.4375, 0.6297, 0.9213], ["H", 0.6618, 0.2967, 0.8557]]}, "structure_after_r2scan": {"lattice_angstrom": [[11.424, 0.0, 0.0], [-5.712, 9.894, 0.0], [0.0, 0.0, 27.889]], "sites_fractional": [["W", 0.1152, 0.6498, 0.0609], ["Se", 0.7818, 0.3176, 0.0007], ["Se", 0.7815, 0.3163, 0.1203], ["W", 0.2803, 0.9821, 0.0607], ["Se", 0.9483, 0.6503, 0.0012], ["Se", 0.948, 0.6497, 0.1208], ["W", 0.1147, 0.1497, 0.0604], ["Se", 0.7816, 0.8162, 0.001], ["Se", 0.7815, 0.8172, 0.121], ["W", 0.28, 0.4827, 0.0607], ["Se", 0.948, 0.1498, 0.0006], ["Se", 0.9484, 0.1503, 0.1203], ["W", 0.4481, 0.8188, 0.0607], ["Se", 0.1149, 0.484, 0.0005], ["Se", 0.1144, 0.4828, 0.1209], ["W", 0.4481, 0.3171, 0.0608], ["Se", 0.1135, 0.9819, 0.0009], ["Se", 0.115, 0.9839, 0.1208], ["W", 0.6159, 0.6498, 0.0612], ["Se", 0.2817, 0.3171, 0.0007], ["Se", 0.2804, 0.3167, 0.1201], ["W", 0.7812, 0.9832, 0.0606], ["Se", 0.4488, 0.651, 0.0023], ["Se", 0.4477, 0.6512, 0.1201], ["W", 0.6153, 0.1497, 0.0602], ["Se", 0.2808, 0.8164, 0.0007], ["Se", 0.2813, 0.8169, 0.1209], ["W", 0.7808, 0.4834, 0.0608], ["Se", 0.4469, 0.149, 0.0011], ["Se", 0.4488, 0.1491, 0.1197], ["W", 0.948, 0.8168, 0.0611], ["Se", 0.6145, 0.4835, 0.0009], ["Se", 0.6144, 0.4826, 0.1211], ["W", 0.9487, 0.3172, 0.0604], ["Se", 0.6151, 0.9833, 0.0003], ["Se", 0.6152, 0.9842, 0.1206], ["Si", 0.1523, 0.4319, 0.7895], ["O", 0.3214, 0.633, 0.5779], ["O", 0.4447, 0.5064, 0.2179], ["O", 0.3031, 0.258, 0.689], ["O", 0.6242, 0.3562, 0.5369], ["O", 0.0254, 0.3657, 0.6117], ["O", 0.0684, 0.2752, 0.5326], ["O", 0.1716, 0.0804, 0.5031], ["O", 0.8511, 0.4457, 0.381], ["B", 0.2118, 0.6516, 0.3735], ["O", 0.4447, 0.1932, 0.355], ["O", 0.8562, 0.1128, 0.5865], ["O", 0.2046, 0.4863, 0.8426], ["O", 0.0084, 0.7199, 0.6401], ["B", 0.8153, 0.7977, 0.5175], ["O", 0.1533, 0.5517, 0.7572], ["O", 0.2041, 0.1652, 0.5976], ["Si", 0.067, 0.4468, 0.4366], ["O", 0.7777, 0.6582, 0.7633], ["Si", 0.5984, 0.4272, 0.4329], ["Si", 0.2036, 0.3665, 0.4998], ["O", 0.6835, 0.3418, 0.3089], ["Si", 0.75, 0.3556, 0.5666], ["Si", 0.6763, 0.9066, 0.3805], ["B", 0.1439, 0.3547, 0.2714], ["O", 0.0261, 0.0803, 0.4412], ["Si", 0.5149, 0.248, 0.5761], ["Si", 0.1926, 0.2589, 0.726], ["O", 0.2323, 0.7683, 0.5982], ["O", 0.8409, 0.2435, 0.333], ["O", 0.1868, 0.4907, 0.2717], ["O", 0.5682, 0.9605, 0.7081], ["B", 0.8877, 0.2692, 0.7687], ["O", 0.4805, 0.8829, 0.473], ["O", 0.2303, 0.2845, 0.4603], ["Si", 0.0653, 0.9694, 0.7739], ["O", 0.3916, 0.2556, 0.2111], ["O", 0.954, 0.49, 0.2951], ["Si", 0.3887, 0.145, 0.4099], ["O", 0.6367, 0.7593, 0.4033], ["O", 0.9053, 0.8964, 0.772], ["O", 0.359, 0.0274, 0.733], ["O", 0.5488, 0.2866, 0.8963], ["O", 0.1305, 0.9185, 0.5762], ["O", 0.4636, 0.3258, 0.6134], ["B", 0.1663, 0.1371, 0.4548], ["O", 0.631, 0.944, 0.5392], ["O", 0.8452, 0.4959, 0.6858], ["Si", 0.4255, 0.8883, 0.4194], ["Si", 0.3465, 0.6252, 0.8537], ["O", 0.2314, 0.3099, 0.2629], ["O", 0.797, 0.758, 0.4708], ["Si", 0.3142, 0.2791, 0.6318], ["O", 0.337, 0.4368, 0.5351], ["B", 0.3072, 0.8443, 0.8567], ["O", 0.4438, 0.5998, 0.888], ["Si", 0.2459, 0.0384, 0.8606], ["Si", 0.4119, 0.0344, 0.7875], ["O", 0.9875, 0.1601, 0.3544], ["Si", 0.9476, 0.1374, 0.4117], ["Si", 0.3871, 0.3652, 0.247], ["O", 0.6746, 0.7931, 0.7786], ["O", 0.3989, 0.012, 0.4209], ["O", 0.5356, 0.5344, 0.762], ["O", 0.7487, 0.6375, 0.6435], ["O", 0.121, 0.1214, 0.7546], ["Si", 0.7647, 0.9607, 0.567], ["O", 0.7741, 0.7003, 0.5531], ["O", 0.6558, 0.4204, 0.7516], ["O", 0.1827, 0.4853, 0.4771], ["O", 0.2505, 0.3858, 0.7623], ["O", 0.6023, 0.4497, 0.3753], ["Si", 0.6957, 0.6983, 0.6017], ["O", 0.5733, 0.103, 0.7836], ["B", 0.9454, 0.221, 0.3223], ["O", 0.3814, 0.1166, 0.5573], ["O", 0.7495, 0.47, 0.4516], ["O", 0.6702, 0.2308, 0.7023], ["B", 0.8552, 0.4729, 0.4287], ["O", 0.3515, 0.8843, 0.8104], ["Si", 0.1146, 0.5801, 0.2832], ["Si", 0.5263, 0.6716, 0.764], ["O", 0.1384, 0.5168, 0.3861], ["O", 0.1362, 0.6672, 0.2349], ["O", 0.5596, 0.5338, 0.4557], ["Si", 0.1501, 0.8372, 0.6194], ["O", 0.0047, 0.2977, 0.7913], ["Si", 0.453, 0.8121, 0.6918], ["O", 0.2616, 0.9142, 0.8833], ["O", 0.0103, 0.2643, 0.2793], ["O", 0.5398, 0.9153, 0.3799], ["O", 0.7866, 0.0257, 0.4148], ["B", 0.6568, 0.5384, 0.7589], ["Si", 0.5516, 0.3395, 0.3326], ["O", 0.841, 0.4984, 0.593], ["Si", 0.64, 0.6963, 0.4544], ["O", 0.4922, 0.7009, 0.7102], ["B", 0.5604, 0.8583, 0.5018], ["O", 0.5707, 0.7435, 0.496], ["O", 0.8027, 0.1409, 0.7522], ["O", 0.4387, 0.8075, 0.6345], ["O", 0.5334, 0.5977, 0.5971], ["O", 0.969, 0.5034, 0.4544], ["O", 0.0928, 0.2818, 0.689], ["B", 0.2369, 0.9521, 0.711], ["B", 0.7863, 0.7816, 0.7715], ["O", 0.2361, 0.9409, 0.6623], ["O", 0.3111, 0.736, 0.8752], ["O", 0.2371, 0.1076, 0.4185], ["O", 0.2403, 0.1384, 0.8995], ["O", 0.3012, 0.7553, 0.715], ["O", 0.7221, 0.8505, 0.6109], ["O", 0.4932, 0.2707, 0.4446], ["O", 0.1197, 0.8971, 0.7371], ["Si", 0.95, 0.2644, 0.566], ["Si", 0.2189, 0.0702, 0.5544], ["Si", 0.8322, 0.3804, 0.3286], ["O", 0.7247, 0.9159, 0.3255], ["Si", 0.7572, 0.3821, 0.7248], ["O", 0.6366, 0.2328, 0.6019], ["B", 0.2132, 0.6184, 0.7164], ["B", 0.3308, 0.7389, 0.6045], ["O", 0.8544, 0.9283, 0.5299], ["O", 0.199, 0.6832, 0.3273], ["O", 0.2854, 0.4164, 0.6256], ["O", 0.2903, 0.7464, 0.4067], ["Si", 0.8605, 0.5883, 0.64], ["O", 0.8604, 0.3726, 0.7628], ["O", 0.3699, 0.12, 0.8223], ["O", 0.4185, 0.6679, 0.8013], ["O", 0.8518, 0.3133, 0.5422], ["Si", 0.6516, 0.1042, 0.7347], ["O", 0.9753, 0.2845, 0.4312], ["Si", 0.1383, 0.4023, 0.6509], ["O", 0.4798, 0.3831, 0.2928], ["O", 0.1081, 0.9701, 0.8289], ["O", 0.1891, 0.5491, 0.6732], ["Si", 0.3821, 0.5345, 0.5799], ["H", 0.4085, 0.5635, 0.2268], ["H", 0.8087, 0.9184, 0.3196], ["H", 0.0907, 0.7181, 0.2319], ["H", 0.4297, 0.2033, 0.2232], ["H", 0.6371, 0.3255, 0.9105], ["H", 0.3261, 0.2093, 0.9111], ["H", 0.4486, 0.6189, 0.922], ["H", 0.5633, 0.2925, 0.8622]]}, "definitions": "The barrier for holes is the channel's valence edge less the insulator's, and that for electrons is the insulator's conduction edge less the channel's. By our own rule, the glass's valence edge passes over one filled level for every 20 anions, which in oxides usually puts it 0.2 to 0.7 eV under the highest, and with nitrogen can put it further. Its conduction edge passes over up to as many empty levels that are spread over fewer than ten atoms.", "run_times": ["r²SCAN and HSE06 on the channel in our DFT code, 2 runs (3 to 12 atoms): 24 to 45 s each on 16 vCPUs (AMD EPYC, Intel Xeon).", "melt, quench and vibrations of the glass with PET-MAD, 6 runs (114 atoms): 1,410 to 1,624 s each on 4 vCPUs (Intel Xeon).", "r²SCAN relaxation of the glass in our DFT code, 6 runs (114 atoms): 111 to 487 s each on 16 vCPUs (AMD EPYC, Intel Xeon).", "levels of the glass in our DFT code, once with HSE06 and twice with dielectric-dependent PBE0, 6 runs (114 atoms): 190 to 343 s each on 16 vCPUs (AMD EPYC).", "melt and quench of the film with PET-MAD, 16 runs (146 atoms): 2,029 to 3,299 s each on 4 vCPUs (AMD EPYC).", "relaxation of the sheet on the film with PET-MAD and D3, 16 runs (182 atoms): 322 to 1,166 s each on 4 vCPUs (AMD EPYC, Intel Xeon).", "r²SCAN+rVV10 relaxation of the stack in our DFT code, 16 runs (182 atoms): 78 to 187 s each on 16 vCPUs (AMD EPYC, Intel Xeon)."]}